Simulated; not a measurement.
{"formula": "LiRhO2", "space_group": "Fd-3m", "property": "band gap", "method": {"name": "HSE06, without phonons or spin–orbit coupling, but for the values that name the coupling", "program": "dft"}, "notes": ["If this gap lies between the filled and the empty d levels of Rh, excitations within that shell can absorb light far below it.", "The remaining notes are on the crystal's structure and ground state.", "A real form can lie above another if it is made at high pressure or temperature. DFT can also misrank two forms, as r²SCAN puts rutile above anatase, and hcp Co above bcc."], "values": {"band_gap_eV": 3.37, "gap_type": "direct", "valence_top_at": "X", "conduction_bottom_at": "X", "least_direct_gap_eV": 3.37, "band_gap_with_spin_orbit_eV": 3.37}, "structure": {"origin_choice": 2, "cell": {"a": 8.479}, "sites": [["Li", "16c", 0, 0, 0], ["Rh", "16d", 0.5, 0.5, 0.5], ["O", "32e", 0.2571, 0.2571, 0.2571]], "relaxed_in": "r²SCAN", "starting_structure": "a calculated one from the Materials Project"}, "ground_state": {"method": "r²SCAN", "program": "dft", "energy_above_hull_meV_per_atom": 8, "band_gap_eV": 1.85, "magnetic_order": "none"}, "notes_on_the_results": {"notes": ["Spin–orbit coupling doesn't change the gap in r²SCAN on this structure, and so is taken not to change HSE06's.", "The remaining notes are on the crystal's structure and ground state.", "The crystal lies 8 meV per atom above another structure of this formula, a measured one (COD 1008161) in space group R-3m."], "on_the_method": {"known_error": "In our tests on 13 compounds of Ru, Rh or Os without moments, to which it gave under 2.3 eV, HSE06's gap was always wider than the measured one, by 0.35 eV on average."}}, "run_times": {"this_property": ["HSE06 single point with band energies (16 atoms, 4×4×4 k-mesh, bands at 1 k-point): 19 s on 16 vCPUs (AMD EPYC).", "r²SCAN+SOC single point with band energies (16 atoms, 4×4×4 k-mesh, with a search for the band edges over many further k-points): 7 s on 16 vCPUs (AMD EPYC).", "Together these used 6.9 vCPU-minutes.", "Of these, the runs added for a study of the band edges with spin–orbit coupling (methods run: r²SCAN+SOC) used 1.9 vCPU-minutes.", "A calculation may also rest on runs that weren't added for it."]}}